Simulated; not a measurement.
{"formula": "KFeF3", "space_group": "Cmmm", "property": "surface energy and band edges", "of": {"face": "(1 1 0)", "terminations": ["KF, with FeF2 at 2.04 Å beneath it as cut", "FeF2, with KF at 2.04 Å beneath it as cut"]}, "method": {"name": "r²SCAN+U (U = 2.5 eV on Fe) on a slab", "program": "dft"}, "notes": ["The cut breaks 23.4 K–F (2.84 to 2.95 Å) and 5.9 Fe–F (2.05 Å) bonds per nm², for the two new faces together.", "The slab's two sides differ, so its energy and stress are their means, and any pair of numbers is in the order of the terminations.", "In the slab's middle, the orbitals that have a U started from the crystal's own filling. Near its faces they went on from a thinner slab's, which had started from that too. The free atoms were slightly shaken. The outer ions' other fillings weren't searched, and one may lie lower.", "The slab is bare and stoichiometric. A learned potential (PET-OMat) chose its cut and starting positions, from which r²SCAN+U relaxed it, with its middle held.", "The remaining notes are on the crystal's structure and ground state.", "In our tests on five chlorides and bromides, the gap in r²SCAN with a U was up to 1.5 eV too narrow. We have tested no fluoride, whose gap may be several eV too narrow.", "r²SCAN+U can choose the wrong magnetic order, or give one to a crystal that really has none.", "With a U, an order of the d orbitals can distort a crystal far more than it really does."], "caution": "Some of these results are doubtful; see the notes after them.", "values": {"mean_surface_energy_J_per_m2": null, "ionisation_energy_eV": null, "electron_affinity_eV": null}, "structure": {"cell": {"a": 5.673, "b": 5.9, "c": 4.172}, "sites": [["K", "2a", 0, 0, 0], ["Fe", "2c", 0.5, 0, 0.5], ["F", "2b", 0.5, 0, 0], ["F", "4f", 0.25, 0.25, 0.5]], "relaxed_in": "r²SCAN+U (U = 2.5 eV on Fe)", "starting_structure": "a measured one from the Crystallography Open Database", "slab": {"atoms": 50, "thickness_A": 20.4, "surface_cell": {"a": 5.84, "b": 5.84, "gamma": 91.1}}}, "ground_state": {"method": "r²SCAN+U", "program": "dft", "energy_above_hull_meV_per_atom": 0, "magnetic_order": "antiferromagnetic"}, "notes_on_the_results": {"notes": ["The slab, or the cell that it's set against, may not have kept the crystal's state of spins and orbitals. So its figures are unreliable, and none is given as a value.", "The remaining notes are on the crystal's structure and ground state.", "The crystal's relaxation began in space group Pm-3m with 5 atoms in the primitive cell, and didn't keep that symmetry."], "on_the_method": {"known_error": "None applies, since it gives no value."}}, "run_times": {"this_property": ["The learned potential PET-OMat, first guess at the structure, which DFT may not use (10 atoms): 10 s on 4 vCPUs (AMD EPYC).", "The learned potential PET-OMat, screening and relaxations of candidate slabs, 3 runs (at most 96 atoms): from 48 s (1 face) to 3.0 min (12 faces) on 16 vCPUs, summing to 5.0 min.", "r²SCAN+U single point, 7 runs (spin-polarised, cell with vacuum): from 37 s (30 atoms, 16 k-points) to 3.4 min (50 atoms, 16 k-points) on 16 vCPUs (AMD EPYC), summing to 9.2 min.", "r²SCAN+U single point, 3 runs (10 atoms, spin-polarised): from 14 s to 17 s (both of those: 96 k-points) on 4 vCPUs (AMD EPYC), summing to 46 s.", "r²SCAN+U relaxation in a fixed cell, 8 runs (spin-polarised): from 32 s (10 atoms, 96 k-points, 6 steps) to 10 min (50 atoms, 9 k-points, cell with vacuum, 19 steps) on 16 vCPUs (AMD EPYC), summing to 23 min.", "r²SCAN+U single point with band energies, 2 runs (50 atoms, 16 k-points, bands at 38 k-points, spin-polarised, cell with vacuum): 2.8 to 3.6 min each on 16 vCPUs (AMD EPYC).", "r²SCAN+U single point with band energies (10 atoms, 48 k-points, bands at 1 k-point, spin-polarised): 8 s on 4 vCPUs (AMD EPYC).", "HSE06 single point with band energies (10 atoms, 48 k-points, bands at 1 k-point, spin-polarised): 15 s on 16 vCPUs (AMD EPYC).", "Together these used 12 vCPU-hours.", "These runs were for 3 cuts of its faces together."]}}